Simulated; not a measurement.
{"formula": "CrThS3", "space_group": "Pnma", "property": "surface energy and band edges", "of": {"face": "(0 0 1)", "terminations": ["2 S, with S at 0.24 Å beneath it as cut", "2 S, with S at 0.27 Å beneath it as cut"]}, "method": {"name": "r²SCAN on a slab, with HSE06 for the band edges that are marked so", "program": "dft", "known_error": "Magnets with a gap are untested, and on ten faces of other crystals ionisation energies were on average 0.8 eV too low in r²SCAN and 0.4 eV off in HSE06, and up to 1.7 and 1.1 too low."}, "notes": ["The slab was started in the crystal's magnetic order, and no other was tried at the face.", "The moments are sizes, for each element's outermost atoms, however deep those lie. Each is within a sphere whose radius is about 0.4 of its atom's shortest bond, so a change in that bond at the face changes the value by that alone.", "The cut breaks 9.0 Th–S (2.83 to 2.93 Å) and 6.0 Cr–S (2.43 to 2.44 Å) bonds per nm², for the two new faces together.", "The slab's two sides differ, so its energy and stress are their means, and any pair of numbers is in the order of the terminations.", "The slab's atoms weren't shaken in DFT, so any distortion that orders the orbitals at the face may have been missed. In our tests with a U on six faces whose ions have a choice of orbitals, shaking lowered two surface energies, by 12 and 23%.", "The slab is bare and stoichiometric. A learned potential (PET-OMat) chose its cut and starting positions, from which r²SCAN relaxed it, with its middle held. A reconstruction may have been missed.", "The values leave out spin–orbit coupling.", "The remaining notes are on the crystal's structure and ground state.", "r²SCAN can choose the wrong magnetic order, or give one to a crystal that really has none."], "caution": "Some of these results are doubtful; see the notes after them.", "values": {"mean_surface_energy_J_per_m2": 0.9, "ionisation_energy_eV": [4.34, 4.48], "electron_affinity_eV": [3.71, 3.86], "ionisation_energy_hse06_eV": [5.1, 5.24], "electron_affinity_hse06_eV": [3.1, 3.24], "mean_tensile_surface_stress_averaged_over_directions_N_per_m": 1.7, "outer_atoms_move_out_from_slab_middle_A": [{"S": -0.19}, {"S": -0.18}], "moment_within_spheres_of_topmost_atoms_μB": [{"Cr": 3.26}, {"Cr": 3.28}], "their_moment_within_spheres_in_the_crystal_μB": [{"Cr": 3.26}, {"Cr": 3.26}]}, "structure": {"cell": {"a": 7.478, "b": 8.921, "c": 6.239}, "sites": [["Cr", "4a", 0, 0, 0], ["Th", "4c", 0.1166, 0.25, 0.452], ["S", "4c", 0.4599, 0.25, 0.6352], ["S", "8d", 0.1673, 0.5567, 0.6757]], "relaxed_in": "r²SCAN", "starting_structure": "a calculated one from the Materials Project", "slab": {"atoms": 120, "thickness_A": 18.7, "surface_cell": {"a": 8.92, "b": 14.96, "gamma": 90.0}}}, "ground_state": {"method": "r²SCAN", "program": "dft", "energy_above_hull_meV_per_atom": 0, "magnetic_order": "antiferromagnetic"}, "notes_on_the_results": {"notes": ["The surface stress isn't converged with thickness: a thinner slab gives 2.0 N/m.", "Another cut of this face gives 0.88 J/m², as the mean of its two sides.", "The remaining notes are on the crystal's structure and ground state.", "In its magnetic order, a distortion shifts atoms by up to 0.03 Å, which is averaged out in the structure that is given.", "Without a U, the gap in r²SCAN of a compound with moments on an open d shell can be several times too narrow."]}, "run_times": {"this_property": ["The learned potential PET-OMat, first guess at the structure, which DFT may not use (40 atoms): 13 s on 4 vCPUs (AMD EPYC).", "The learned potential PET-OMat, screening and relaxations of candidate slabs, 5 runs: from 61 s (at most 96 atoms, 1 face) to 6.2 min (at most 200 atoms, 8 faces) on 16 vCPUs (AMD EPYC), summing to 15 min.", "r²SCAN relaxation in a fixed cell, 9 runs (spin-polarised, cell with vacuum): from 96 s (40 atoms, 12 k-points, 7 steps) to 7.1 min (120 atoms, 6 k-points, 6 steps) on 16 vCPUs, summing to 39 min.", "r²SCAN relaxation in a fixed cell (160 atoms, 9 k-points, spin-polarised, cell with vacuum, 6 steps): 14 min on 32 vCPUs (AMD EPYC).", "r²SCAN single point, 22 runs (spin-polarised): from 27 s (40 atoms, 6 k-points, cell with vacuum) to 8.8 min (160 atoms, 9 k-points, cell with vacuum) on 16 vCPUs (AMD EPYC), summing to 49 min.", "r²SCAN single point (120 atoms, 28 k-points, spin-polarised, cell with vacuum): 6.8 min on 32 vCPUs (AMD EPYC).", "r²SCAN single point with band energies, 7 runs (spin-polarised): from 19 s (40 atoms, 18 k-points, bands at 1 k-point) to 19 min (160 atoms, 9 k-points, bands at 14 k-points, cell with vacuum) on 16 vCPUs (AMD EPYC), summing to 52 min.", "HSE06 single point with band energies (40 atoms, 8 k-points, bands at 4 k-points, spin-polarised): 84 s on 32 vCPUs (AMD EPYC).", "HSE06 single point, 4 runs (spin-polarised, cell with vacuum): from 2.6 min (40 atoms, 6 k-points) to 22 min (80 atoms, 4 k-points) on 16 vCPUs (AMD EPYC), summing to 47 min.", "HSE06 single point (80 atoms, 6 k-points, spin-polarised, cell with vacuum): 7.5 min on 32 vCPUs (AMD EPYC).", "Together these used 70 vCPU-hours.", "These runs were for 5 cuts of its faces together."]}}